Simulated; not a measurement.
{"formula": "SnP2S6", "space_group": "R3", "property": "relaxed structure and ground state", "method": {"name": "vdW-DF-cx", "program": "VASP 6.6.1", "in_general": "The crystal is relaxed with density functional theory in VASP, a plane-wave PAW code, using vdW-DF-cx, a nonlocal van der Waals functional, with spin. DFT starts from a learned potential's guess (PET-MAD or PET-OMat) where that lies near the starting structure, and from the starting structure too where the guess goes far. A few collinear magnetic orders are tried wherever a moment survives, and the relaxation keeps the starting symmetry unless such an order lowers it. All this is at 0 K, for perfectly ordered crystals, without zero-point energy, spin–orbit coupling or a Hubbard U. VASP gives the energies, forces and stresses, and our own optimiser moves the atoms and the cell, with the stress corrected for the finite cutoff."}, "values": {"volume_Å3_per_atom": 22.21, "density_g_per_cm3": 3.1, "formation_energy_eV_per_atom": -0.305, "band_gap_eV": 1.15, "least_direct_gap_eV": 1.32, "magnetic_order": "none"}, "structure": {"cell": {"a": 5.999, "c": 19.24}, "sites": [["Sn", "3a", 0, 0, 0], ["P", "3a", 0, 0, 0.2745], ["P", "3a", 0, 0, 0.3903], ["S", "9b", 0.0062, 0.3392, 0.0857], ["S", "9b", 0.0072, 0.6707, 0.9133]], "relaxed_in": "vdW-DF-cx", "starting_structure": "a calculated one from the Materials Project", "before_relaxation": {"space_group": "R3", "cell": {"a": 6.059, "c": 20.255}, "sites": [["Sn", "3a", 0, 0, 0], ["P", "3a", 0, 0, 0.2782], ["P", "3a", 0, 0, 0.3877], ["S", "9b", 0.0183, 0.3397, 0.0816], ["S", "9b", 0.0191, 0.6808, 0.9179]]}}, "notes_on_the_results": {"notes": ["Relaxed SnP₂S₆: space group R3, 9 atoms in the primitive cell, 22.21 Å³ per atom, 3.10 g/cm³", "Neighbours: Sn has 6 S at 2.60 Å [SnS₆ octahedron, angles 83 to 97°]. P1 has 3 S at 2.04 Å and 1 P at 2.23 Å. P2 has 3 S at 2.04 Å and 1 P at 2.23 Å. S1 has 1 P at 2.04 Å and 1 Sn at 2.60 Å (P–S–Sn 102°). S2 has 1 P at 2.04 Å and 1 Sn at 2.60 Å (P–S–Sn 103°).", "The strongest bonds, judged by their lengths, form layers, and the shortest contact between those is S–S at 3.68 Å.", "Formation energy: −0.305 eV per atom, from white Sn (space group I4_1/amd; vdW-DF-cx puts this form 56 meV per atom lower than grey Sn), black P (space group Cmce; measured enthalpies usually start from red P or else from white P, which lies higher) and orthorhombic S₈ (space group Fddd).", "Magnetism: no moments survive from a start with parallel spins.", "Band gap (vdW-DF-cx): 1.15 eV, indirect, from a point near k = (0.67, −0.34, 0.27) to Γ. The least direct gap is 1.32 eV, at a point near k = (0.65, −0.34, 0.24). Here k is in the reciprocal axes of the conventional cell."]}, "run_times": {"this_calculation": ["VASP, vdW-DF-cx single point (9 atoms, 25 k-points, spin-polarised, light settings): 24 s on 16 vCPUs (AMD EPYC).", "The learned potential PET-OMat, finite-difference Hessian to precondition DFT's relaxation, 2 runs (9 atoms): 6 to 11 s each on 4 vCPUs (Intel Xeon).", "VASP, vdW-DF-cx relaxation, 2 runs (9 atoms): 2.0 min (100 k-points, 3 steps) and 2.3 min (25 k-points, 6 steps) on 16 vCPUs (AMD EPYC).", "VASP, vdW-DF-cx single point with band energies (9 atoms, 4×4×4 k-mesh, bands at 127 k-points): 86 s on 16 vCPUs (AMD EPYC).", "Together these used 99 vCPU-minutes."]}}